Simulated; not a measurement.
{"formula": "Ti2OsPtSb2", "space_group": "I-42d", "property": "Mössbauer parameters", "of": {"nucleus": "121Sb"}, "method": {"name": "r²SCAN", "program": "dft", "known_error": "In our tests its isomer shifts missed 16 measured ones by 0.5 mm/s on average, and its quadrupole couplings missed 83 measured ones of various elements, three of them Sb's, by 10% in the median."}, "notes": ["The parameters are for atoms at rest. Velocities are for the γ ray of 37.13 keV. The coupling is eQVzz, for the ground level's tabulated quadrupole moment Q of −543 mb (Stone, IAEA, INDC(NDS)-0833, 2021).", "The isomer shift is against InSb, from the density at the nucleus by a straight line that is fitted to the measured shifts of 16 sites. In our tests that line put InSb itself at +0.47 mm/s, and not at zero. How well it ranks similar crystals hasn't been tested.", "Spin–orbit coupling is left out, which can move the gradients at and beside Os, Pt and Sb. In our tests it moved some heavy elements' by next to nothing, and Bi's in Bi₂Se₃ by over half.", "Where the asymmetry is near 1, the signs and Vzz's axis say little.", "The remaining notes are on the crystal's structure and ground state.", "With spin–orbit coupling a gap in r²SCAN is usually too narrow, so it needn't be nearer the real one than the gap without."], "caution": "The crystal's structure or ground state is in some doubt; see the notes after the results.", "values": {"sites": {"Sb": {"isomer_shift_mm_per_s": 2.79, "quadrupole_coupling_mm_per_s": 3.18, "Vzz_1e21_V_per_m2": -7.25, "asymmetry": 0.85, "Vzz_axis": "at 35° to its shortest bond (to Os)"}}}, "structure": {"cell": {"a": 6.172, "c": 12.315}, "sites": [["Ti", "8d", 0.2431, 0.25, 0.125], ["Os", "4a", 0, 0, 0], ["Pt", "4b", 0, 0, 0.5], ["Sb", "8d", 0.755, 0.25, 0.125]], "relaxed_in": "r²SCAN", "starting_structure": "a calculated one from the Open Quantum Materials Database"}, "ground_state": {"method": "r²SCAN", "program": "dft", "energy_above_hull_meV_per_atom": 0, "magnetic_order": "none"}, "notes_on_the_results": {"notes": ["By Löwdin's projections, Sb's valence shell holds 1.56 s and 3.69 p electrons, of which the p orbital along the axis of Vzz holds 1.24 electrons, and the two across it 1.22 each on average. These counts move charge from anions to cations, so they compare only between sites with like neighbours, and to about 0.03 electron. In our tests an imbalance of under 0.2 electron followed the gradient poorly. In a few test crystals an s electron was worth about −19 mm/s of shift, and a p electron +1.", "The remaining notes are on the crystal's structure and ground state.", "Without spin–orbit coupling, a narrow gap in r²SCAN of a compound of Sb, Te, Hg or Tl can be too wide as well as too narrow."]}, "run_times": {"this_property": ["r²SCAN single point with electric field gradients (12 atoms, 200 k-points): 27 s on 4 vCPUs (Intel Xeon).", "r²SCAN single point (12 atoms, 200 k-points): 32 s on 4 vCPUs (Intel Xeon).", "Together these used 3.9 vCPU-minutes."]}}